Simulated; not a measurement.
{"formula": "Cu2CdSiTe4", "space_group": "I-42m", "property": "piezoelectric response", "method": {"name": "r²SCAN+rVV10, from the Berry phases and stresses of strained cells, the Born charges and the vibrations at Γ, at 0 K, with the response to a field in r²SCAN", "program": "dft", "known_error": "In our tests of r²SCAN on three crystals like wurtzite, d₃₃ was 2 to 20% from the measured one, and a soft crystal's coefficients, or those whose electrons' and atoms' parts largely cancel, can be much further off."}, "notes": ["The coefficients are the independent ones of one domain, in Voigt's notation, with x along a and y in the plane of a and b. e is for a held strain, and d for a free crystal.", "The values leave out spin–orbit coupling.", "The remaining notes are on the crystal's structure and ground state.", "r²SCAN+rVV10 puts Cu's and Ag's filled d levels too high, so such a compound's gap is typically 0.6 to 1.1 eV too narrow, and can close.", "With spin–orbit coupling a gap in r²SCAN+rVV10 is usually too narrow, so it needn't be nearer the real one than the gap without."], "caution": "Some of these results are doubtful; see the notes after them.", "values": {"largest_longitudinal_e_C_per_m2": null, "largest_longitudinal_d_pC_per_N": null, "largest_shear_d_pC_per_N": null, "size_of_hydrostatic_d_pC_per_N": null, "largest_longitudinal_g_mV_m_per_N": null, "largest_thickness_coupling_k2_percent": null, "largest_shear_thickness_coupling_k2_percent": null, "largest_clamped_film_e31f_C_per_m2": null, "largest_harvesting_figure_GPa": null, "e_C_per_m2": null, "d_pC_per_N": null}, "structure": {"cell": {"a": 6.117, "c": 11.784}, "sites": [["Cu", "4d", 0, 0.5, 0.25], ["Cd", "2a", 0, 0, 0], ["Si", "2b", 0, 0, 0.5], ["Te", "8i", 0.2299, 0.2299, 0.3651]], "relaxed_in": "r²SCAN+rVV10", "starting_structure": "a calculated one from the Materials Project"}, "ground_state": {"method": "r²SCAN+rVV10", "program": "dft", "energy_above_hull_meV_per_atom": 6, "magnetic_order": "none"}, "notes_on_the_results": {"notes": ["The numbers that follow are only as calculated, and are too unsure to count as results. The response to a field didn't converge with the k-points. The DFT code puts the error of ε∞ at 0.65.", "Piezoelectric stress coefficients, with x along a and y in the plane of a and b: e₁₄ = −0.06 and e₃₆ = 0.03 C/m². Strain coefficients, for a free crystal, as calculated but too unsure to count: d₁₄ = −1.9 and d₃₆ = 0.8 pC/N.", "Elastic constants, with the atoms free and no field: C₁₁ = 77.8, C₁₂ = 47.3, C₁₃ = 47.1, C₃₃ = 73.9, C₄₄ = 32.4 and C₆₆ = 33.1 GPa.", "The longitudinal e is largest in size along (x, y, z) = (0.58, 0.58, 0.58), at −0.04 C/m². Of that, +0.60 comes from the electrons with the atoms held, and −0.64 from the atoms' shifts.", "A plate's most nearly longitudinal thickness vibration has a coupling k² of under 0.1%, however the plate is cut. A shear thickness vibration's k² is up to 0.1%, with the normal along the lattice's [110].", "In a film that its substrate holds in the plane, the transverse coefficient e₃₁,f, which is the charge on its faces for a stretch in the plane, is up to 0.06 C/m² in size, with the film's normal along (x, y, z) = (0.48, 0.48, 0.73). The harvesting figure e₃₁,f²/ε is under 0.1 GPa.", "In size, the largest longitudinal d is 0.6 pC/N, along (x, y, z) = (0.58, 0.58, 0.58). The largest voltage coefficient g of a plate with electrodes on its faces, which is d over the free crystal's permittivity, both along its normal, is 5.1 mV m/N, along (x, y, z) = (0.58, 0.58, 0.58). The largest shear coefficient of any cut is 1.9 pC/N in size, with the field along a, and the shear in the plane normal to the field. The crystal isn't polar, so an equal pressure on all sides gives no polarisation.", "No total e here reaches 0.1 C/m², and two programs' values can differ by 0.02 C/m², so e and the figures that follow from it are rough."]}, "run_times": {"this_property": ["r²SCAN+rVV10 finite-difference Γ-point phonons with their ground state (8 atoms, 200 k-points): 5.6 min on 16 vCPUs (AMD EPYC).", "r²SCAN DFPT permittivity and Born charges with their ground state (8 atoms, 200 k-points, 800-point k-mesh for the field's response in a reduced basis): 5.6 min on 16 vCPUs (AMD EPYC).", "r²SCAN DFPT permittivity and Born charges with their ground state (8 atoms, 800 k-points, 1,920-point k-mesh for the field's response in a reduced basis): 10 min on 32 vCPUs (AMD EPYC).", "r²SCAN+rVV10 single point with Berry-phase polarisation (8 atoms, 8×8×8 k-mesh): 93 s on 4 vCPUs (AMD EPYC).", "r²SCAN+rVV10 single point with Berry-phase polarisation, 4 runs (8 atoms, 8×8×8 k-mesh): 41 s to 2.1 min each on 16 vCPUs (AMD EPYC), summing to 4.8 min.", "Together these used 9.8 vCPU-hours."]}}